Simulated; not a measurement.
{"formula": "LaTa3O9", "space_group": "Pnma", "property": "large polarons", "method": {"name": "r²SCAN, by Fröhlich's model and Feynman's solution of it, from the band masses, the Born charges and the vibrations at Γ", "program": "dft", "known_error": "In our tests on six simple semiconductors and halides, the electrons' coupling lay within 20% of the value that follows from measurements in five (listed by Devreese, arXiv:cond-mat/0004497) and was half of it in CuCl (whose measured phonon we took from memory), and holes, edges of d or f bands and compounds of Pb, Bi or Po weren't tested."}, "notes": ["Spin–orbit coupling is left out. Where an edge is made of the levels of Ta, other than s levels, it can change that carrier's mass severalfold, and the other values change with the mass.", "Masses are in electron masses, at the polar phonons' energy from each band edge, and α is the Fröhlich coupling. The model leaves out short-range forces, which can trap a carrier whatever its α.", "Here k is in the reciprocal vectors of the cell that is given.", "The remaining notes are on the crystal's structure and ground state.", "In a wide-gap oxide of Ti, V, Nb, Ta, Mo or W, the gap in r²SCAN is typically 0 to 15% below the measured edge of absorption, by our tests."], "caution": "Some of these results are doubtful; see the notes after them.", "structure": {"cell": {"a": 6.589, "b": 7.685, "c": 12.528}, "sites": [["La", "4c", 0.0486, 0.25, 0.5231], ["Ta", "4a", 0, 0, 0], ["Ta", "8d", 0.2188, 0.0022, 0.2836], ["O", "4c", 0.1918, 0.25, 0.3186], ["O", "4c", 0.2938, 0.25, 0.7959], ["O", "4c", 0.4364, 0.25, 0.5204], ["O", "8d", 0.0271, 0.0327, 0.1565], ["O", "8d", 0.0899, 0.017, 0.6657], ["O", "8d", 0.2165, 0.5278, 0.4568]], "relaxed_in": "r²SCAN", "starting_structure": "a measured one from the Crystallography Open Database"}, "values": {"electron_frohlich_coupling": null, "electron_polaron_binding_meV": null, "electron_polaron_mass_m_e": null, "hole_frohlich_coupling": null, "hole_polaron_binding_meV": null, "hole_polaron_mass_m_e": null, "mean_longitudinal_polar_phonon_meV": null}, "ground_state": {"method": "r²SCAN", "program": "dft", "energy_above_hull_meV_per_atom": 0, "magnetic_order": "none"}, "notes_on_the_results": {"notes": ["A polar vibration is so soft that the coupling depends on small errors in the forces. The lowest polar one lies at 11 cm⁻¹, and its kinetic energy is 95% Ta. Adding (2.5 meV)² to the square of each vibration's energy changes the coupling by more than our limit of 8%.", "ε∞ is 5.16 and ε₀ is too large to be sure of, and 1/ε∞ − 1/ε₀, as a mean over directions, is 0.186. The longitudinal polar modes that screen most lie between 14 and 103 meV. One mean stands for them only roughly. Of all this, only ε∞ counts as a value.", "Electrons, at the zone-boundary point k = (0.5, 0, 0): the conductivity mass is 1.4, and α uses ⟨√m⟩² = 2.8, over 2 bands. Summed over the polar modes, α is 5.67, and with a mean phonon of 53 meV the length √(ħ/2mω) is 5.1 Å. The polaron is bound by 331 meV, and its mass is 270. With the band's anisotropy, the coupling is taken to add to the polaron's mass as α = 11.11 would in a round band. The bands' mixing, which is left out, would make the polaron heavier. By direction and band, the masses run from about 0.45 to 120 or more, so one mass stands for them only roughly. The polaron's binding and mass are unsure, since so strongly coupled a carrier may well trap itself and hop, which a large polaron's model doesn't describe. None of these numbers for the electrons counts as a value, since they rest on that soft vibration.", "Holes, at Γ: the conductivity mass is 2.0, and α uses ⟨√m⟩² = 2.2. Summed over the polar modes, α is 5.06, and with a mean phonon of 53 meV the length √(ħ/2mω) is 5.7 Å. The polaron is bound by 289 meV, and its mass is 13. With the band's anisotropy, the coupling is taken to add to the polaron's mass as α = 5.95 would in a round band. The polaron's mass is unsure, since at so strong a coupling it rises steeply with any error in α, and the carrier may trap itself. None of these numbers for the holes counts as a value, since they rest on that soft vibration.", "The lowest vibration at Γ, at 11 cm⁻¹, is too near zero to tell whether the crystal would distort."]}, "run_times": {"this_property": ["r²SCAN DFPT Γ-point phonons, permittivity and Born charges with their ground state (52 atoms, 18 k-points, further k-points of its own for the field's response): 5.3 min on 16 vCPUs (AMD EPYC).", "r²SCAN DFPT Γ-point phonons with their ground state (52 atoms, 72 k-points): 11 min on 16 vCPUs (AMD EPYC).", "r²SCAN single point with band energies, 2 runs (52 atoms, 18 k-points, bands at 56 k-points): 40 s each on 16 vCPUs (AMD EPYC).", "Together these used 4.6 vCPU-hours."]}}